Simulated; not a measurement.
{"title": "Si₃H₈(g) → Si₃H₇* + H*, at neighbouring atoms of two dimers in one row (bare Si and bare Si) on otherwise H-covered Si(001)-2×1", "sort": "dissociative adsorption", "process": "epitaxy on Si from the vapour, or its doping, pretreatment or contamination", "equation": "Si₃H₈(g) → Si₃H₇* + H*", "surface": "H-covered Si(001)-2×1: rows of dimers, eight to a cell. Each dangling bond bears H, except at the reacting site. The site is neighbouring atoms of two dimers in one row (Si and Si), which are bare. What it costs to uncover a site isn't counted. In the equation, * marks a group on the surface.", "molecules": ["trisilane"], "series": [{"series": "dissociative adsorption, as the reaction changes (crystal: Si; face: (001)-2×1; cover of the other sites: H; at neighbouring atoms of two dimers in one row (bare Si and bare Si))", "what_changes": "the reaction", "here": "Si₃H₈(g) → Si₃H₇* + H*"}, {"series": "dissociative adsorption, as the cover of the other sites changes (reaction: Si₃H₈(g) → Si₃H₇* + H*; crystal: Si; face: (001)-2×1; at neighbouring atoms of two dimers in one row (bare Si and bare Si))", "what_changes": "the cover of the other sites", "here": "H"}, {"series": "dissociative adsorption, as the site changes (reaction: Si₃H₈(g) → Si₃H₇* + H*; crystal: Si; face: (001)-2×1; cover of the other sites: H)", "what_changes": "the site", "here": "at neighbouring atoms of two dimers in one row (bare Si and bare Si)"}], "method": {"slab": "The slab has 7 atomic layers, and was built at the bulk's r²SCAN+rVV10 lattice constants. Its lowest two layers are held, as is the underside's ending of H. The top's reconstruction and cover were chosen, and weren't tested against others. For this record DFT relaxed all but the 64 held atoms of the slab's 158 (Si₁₁₂H₄₆), in a periodic cell of 15.37 by 15.37 Å at 90° (2.36 nm²) that is 27.5 Å high.", "dft": "Plane-wave PAW DFT in our DFT code, with a cutoff of 510 eV (around which the plane waves fade out), the single k-point (0.25, 0.25), Gaussian smearing of 0.02 eV and a dipole correction. Each gas is one molecule in a box, at the same cutoff. Structures were converged on r²SCAN+rVV10's own forces, to 0.03 eV/Å unless a doubt says otherwise, by our optimiser, in which a learned potential only chooses the next point. Each energy is then a single point with a search for lower electronic states, magnetic ones included. The values in HSE06-D3(BJ), rev-vdW-DF2 and RPBE are such single points on r²SCAN+rVV10's structures, and not those methods' own minima or saddles. RPBE has no dispersion term, so can put a state that dispersion binds, as it does a large adsorbed molecule, far too high.", "search": "Paths were searched with the potential PET-MAD (PET-MAD-S 1.6, learned from r²SCAN without spin), with D3(BJ) added. From 2 choices of reacting atoms it relaxed 112 poses with the bonds half made, tried to climb from 22 of them to saddles, and drove the bonds from 10 other starts, and found 10 paths, repeats included. 3 of the lowest paths were then tried in DFT. The record gives one that runs downhill from the gas if there is one, and otherwise the lowest, preferring those without side reactions. Each saddle has a negative curvature in DFT, and was followed down on both sides. A lower path, or another reaction altogether, may exist. Any barrier between the gas and the path's start wasn't searched for in DFT.", "zero_point_terms": "They are harmonic, from the vibrations of 20 atoms at and around the reacting bonds, with all the others held. Each is for r²SCAN+rVV10's own states, and needn't suit a method whose value is between others."}, "known_errors": ["This sort of step missed our check against measurements. Against 3 measured activation energies of hydrides' and HCl's sticking on Si(001) and Ge(001), with zero-point terms added and the lowest of our mechanisms for each, r²SCAN+rVV10 was off by 0.33 eV on average (98% of their mean size), and too low in each. On the same structures the error was 0.26 eV (77%) in HSE06-D3(BJ), 0.21 eV (62%) in rev-vdW-DF2, 0.19 eV (57%) in RPBE. An apparent activation energy of sticking is only a rough measure of the saddle's energy from the gas.", "In 94 random steps of this kind, a second search with two to four times the tries found a path more than 0.1 eV lower, or one with no barrier, in 6, where barriers averaged 1.0 eV. Six slower ones hadn't ended, and neither search can find a mechanism that wasn't among its routes.", "On our structures, mostly of non-metals, VASP's single points repeated 133 of r²SCAN+rVV10's barriers to 0.008 eV on average (1% of their mean size), and 159 reaction energies to 0.012 eV (1%). A finer k-mesh moved such values by under 0.01 eV on average (under 1%), and by 0.17 eV at most.", "Energies are electronic ones, extrapolated to no smearing, with no zero-point, thermal or entropy terms and no spin–orbit coupling. They hold for this slab and coverage, and the slab's size wasn't varied for this case."], "reacting_bonds": {"site_and_mechanism": "Si₃H₇ goes to a surface Si atom and H to the other", "bonds_to_form": ["Si160–Si11", "H161–Si15"], "bonds_to_break": ["Si160–H161"]}, "outcome": "One saddle was found on the path.", "values": [{"quantity": "barrier", "definition": "The energy of the saddle less that of the path's start.", "eV": {"r²SCAN+rVV10": 0.02, "HSE06-D3(BJ)": 0.03, "rev-vdW-DF2": 0.03, "RPBE": 0.07}, "agreement": "The slab's 3 methods with dispersion span 0.01 eV.", "zero_point_term_to_add_eV": {"r²SCAN+rVV10": -0.01}}, {"quantity": "saddle's energy from the gas", "definition": "The energy of the saddle less that of the reactants apart. It's negative where the saddle lies below the gas's level.", "eV": {"r²SCAN+rVV10": -0.55, "HSE06-D3(BJ)": -0.84, "rev-vdW-DF2": -0.74, "RPBE": 0.38}, "agreement": "The slab's 3 methods with dispersion agree on the sign, and span 0.29 eV, or 53% of r²SCAN+rVV10's value. RPBE, without dispersion, has the opposite sign to r²SCAN+rVV10.", "zero_point_term_to_add_eV": {"r²SCAN+rVV10": -0.01}}, {"quantity": "reverse barrier", "definition": "The energy of the saddle less that of the path's end.", "eV": {"r²SCAN+rVV10": 2.11, "HSE06-D3(BJ)": 2.07, "rev-vdW-DF2": 1.9, "RPBE": 2.14}, "agreement": "The slab's 3 methods with dispersion span 0.21 eV, or 10% of r²SCAN+rVV10's value.", "zero_point_term_to_add_eV": {"r²SCAN+rVV10": -0.07}}, {"quantity": "largest rise", "definition": "Each method's own largest rise from one state to a later one, between the reactants and the products, among the states that it calculated. In r²SCAN+rVV10 it's from the path's start to the saddle.", "eV": {"r²SCAN+rVV10": 0.02, "HSE06-D3(BJ)": 0.03, "rev-vdW-DF2": 0.03, "RPBE": 0.38}, "agreement": "The slab's 3 methods with dispersion span 0.01 eV.", "zero_point_term_to_add_eV": {"r²SCAN+rVV10": -0.01}}, {"quantity": "adsorption energy", "definition": "The energy of the path's start less that of the reactants apart. It's negative where the gas binds, before it reacts. Only places near the reacting sites were searched.", "eV": {"r²SCAN+rVV10": -0.56, "HSE06-D3(BJ)": -0.87, "rev-vdW-DF2": -0.77, "RPBE": 0.31}, "agreement": "The slab's 3 methods with dispersion agree on the sign, and span 0.31 eV, or 55% of r²SCAN+rVV10's value. RPBE, without dispersion, has the opposite sign to r²SCAN+rVV10.", "zero_point_term_to_add_eV": {"r²SCAN+rVV10": 0.0}}, {"quantity": "reaction energy", "definition": "The energy of the path's end less that of the reactants apart. It's negative where the step releases energy. The product is the minimum in which this path ends, and may not be the lowest.", "eV": {"r²SCAN+rVV10": -2.65, "HSE06-D3(BJ)": -2.91, "rev-vdW-DF2": -2.64, "RPBE": -1.76}, "agreement": "The slab's 3 methods with dispersion agree on the sign, and span 0.27 eV, or 10% of r²SCAN+rVV10's value. RPBE, without dispersion, has the same sign as r²SCAN+rVV10.", "zero_point_term_to_add_eV": {"r²SCAN+rVV10": 0.05}}], "rate_constants": {"about": "log₁₀ of rates in s⁻¹ over one saddle at one site, by harmonic transition-state theory. Each takes its method's energies, and r²SCAN+rVV10's quantum vibrations of the atoms that the zero-point terms cover, with those under 50 cm⁻¹ raised to that. The spread is that of the methods with dispersion. It isn't the whole error, since tunnelling, other paths, anharmonic motion and the other atoms' entropy are left out. None is given where a barrier is too low for the theory, or from a molecule that the method binds by under 3kT. They haven't been checked against measurements, and aren't rates of growth or etching.", "tables": [{"of": "From the gas over the saddle. It's for a free site and an ideal gas at 1 Torr, and holds while adsorbed molecules mostly desorb again. None is given where they would mostly fill the site.", "rates": [{"celsius": 400, "log10_per_second": {"r²SCAN+rVV10": 3.6, "HSE06-D3(BJ)": null, "rev-vdW-DF2": null, "RPBE": -3.4}}, {"celsius": 600, "log10_per_second": {"r²SCAN+rVV10": 2.8, "HSE06-D3(BJ)": 4.5, "rev-vdW-DF2": 3.9, "RPBE": -2.6}, "spread_in_decades": 1.7}, {"celsius": 800, "log10_per_second": {"r²SCAN+rVV10": 2.3, "HSE06-D3(BJ)": 3.7, "rev-vdW-DF2": 3.2, "RPBE": -2.1}, "spread_in_decades": 1.4}, {"celsius": 1000, "log10_per_second": {"r²SCAN+rVV10": 2.0, "HSE06-D3(BJ)": 3.2, "rev-vdW-DF2": 2.8, "RPBE": -1.7}, "spread_in_decades": 1.2}]}, {"of": "Backwards from the path's end over the saddle.", "rates": [{"celsius": 400, "log10_per_second": {"r²SCAN+rVV10": -2.8, "HSE06-D3(BJ)": -2.5, "rev-vdW-DF2": -1.2, "RPBE": -3.0}, "spread_in_decades": 1.6}, {"celsius": 600, "log10_per_second": {"r²SCAN+rVV10": 0.8, "HSE06-D3(BJ)": 1.0, "rev-vdW-DF2": 2.0, "RPBE": 0.6}, "spread_in_decades": 1.2}, {"celsius": 800, "log10_per_second": {"r²SCAN+rVV10": 3.0, "HSE06-D3(BJ)": 3.2, "rev-vdW-DF2": 4.0, "RPBE": 2.9}, "spread_in_decades": 1.0}, {"celsius": 1000, "log10_per_second": {"r²SCAN+rVV10": 4.6, "HSE06-D3(BJ)": 4.7, "rev-vdW-DF2": 5.4, "RPBE": 4.4}, "spread_in_decades": 0.8}]}]}, "notes": ["The first path began above the adsorbed complex, and had its top at -0.47 eV from the reactants apart in r²SCAN+rVV10. So the potential also drove the step's bonds from that complex, and DFT tried the lowest of those paths. This record gives the second path. The first's last energy is -2.68 eV."], "states": {"about": "All of these are r²SCAN+rVV10's, unless a key names another method. An atom's number is its place in the cell, and a bonded neighbour is any atom within about 1.3 times the sum of the covalent radii, which at a saddle can be a mere contact. Energies count from the surface before the step, with any arriving gas far away. An imaginary wavenumber is from DFT's curvature along a direction that the optimiser's model gave, so its size is a lower limit. Stiff vibrations are the harmonic ones above 1300 cm⁻¹, of the atoms around the reacting bonds alone. Bader's charges are left out where their basins were doubtful, and on a slab with covalent bonds between like atoms, where their signs can mislead. Löwdin's are on another scale, and are too positive by the electrons that their orbitals miss, as their mean shows. Atoms' moments are Hirshfeld's. A slab's gap and edges are those of the whole thin slab at its k-points, surface states and underside included, so they aren't the material's own. Those points omit Γ, so they can overstate even the slab's gap, and serve only to compare states. Where a molecule has no bound empty level, its LUMO is a state of its box. The dipole is the whole cell's, and is positive where its positive end is on top.", "in_order": [{"state": "the surface before the step", "is": "a minimum", "stiff_vibrations_per_cm": [2157, 2160], "bonded_neighbours_Å": {"Si11": "Si27 2.34, Si23 2.34, Si12 2.40", "Si15": "Si31 2.34, Si27 2.34, Si16 2.40"}, "loewdin_charges_e": {"Si11": 0.03, "Si15": 0.02, "mean of all atoms": 0.04}, "moments_muB": {"cell": 0.0, "Si15": -0.57, "Si11": 0.57}, "gap_eV": {"r²SCAN+rVV10": 1.24, "HSE06-D3(BJ)": 1.55}, "band_edges_from_the_vacuum_eV": {"r²SCAN+rVV10": {"highest_filled": -5.13, "lowest_empty": -3.89}, "HSE06-D3(BJ)": {"highest_filled": -5.3, "lowest_empty": -3.74}}, "dipole_e_Å": 0.19}, {"state": "the arriving gas", "is": "a molecule of Si₃H₈", "lengths_Å": {"Si160–H161": 1.48}, "stiff_vibrations_per_cm": [2191, 2198, 2209, 2213, 2217, 2218, 2220, 2222], "bonded_neighbours_Å": {"Si160": "H161 1.48, H163 1.49, H162 1.49, Si159 2.34", "H161": "Si160 1.48"}, "loewdin_charges_e": {"Si160": 0.4, "H161": -0.06, "mean of all atoms": 0.05}, "homo_lumo_gap_eV": {"r²SCAN+rVV10": 6.35, "HSE06-D3(BJ)": 6.88}}, {"state": "the path's start", "is": "a minimum", "energy_eV": -0.56, "lengths_Å": {"Si160–Si11": 3.54, "H161–Si15": 1.74, "Si160–H161": 1.61}, "bonded_neighbours_Å": {"Si11": "Si27 2.35, Si23 2.39, Si12 2.42", "Si15": "H161 1.74, Si27 2.32, Si31 2.35, Si16 2.39", "Si160": "H162 1.48, H163 1.49, H161 1.61, Si159 2.32", "H161": "Si160 1.61, Si15 1.74"}, "loewdin_charges_e": {"Si11": -0.2, "Si15": 0.23, "Si160": 0.47, "H161": -0.11, "mean of all atoms": 0.04}, "gap_eV": {"r²SCAN+rVV10": 1.04, "HSE06-D3(BJ)": 1.38}, "dipole_e_Å": 0.34}, {"state": "the saddle", "is": "a saddle", "energy_eV": -0.55, "lengths_Å": {"Si160–Si11": 3.23, "H161–Si15": 1.71, "Si160–H161": 1.66}, "angles_deg": {"H161–Si160–Si11": 73, "Si160–H161–Si15": 169}, "imaginary_wavenumber_per_cm": 53, "bonded_neighbours_Å": {"Si11": "Si27 2.34, Si23 2.40, Si12 2.42", "Si15": "H161 1.71, Si27 2.32, Si31 2.36, Si16 2.39", "Si160": "H162 1.48, H163 1.49, H161 1.66, Si159 2.31", "H161": "Si160 1.66, Si15 1.71"}, "loewdin_charges_e": {"Si11": -0.14, "Si15": 0.2, "Si160": 0.42, "H161": -0.1, "mean of all atoms": 0.04}, "gap_eV": {"r²SCAN+rVV10": 1.21, "HSE06-D3(BJ)": 1.54}, "dipole_e_Å": 0.25}, {"state": "the path's end", "is": "a minimum", "energy_eV": -2.65, "lengths_Å": {"Si160–Si11": 2.34, "H161–Si15": 1.49, "Si160–H161": 3.74}, "bonded_neighbours_Å": {"Si11": "Si160 2.34, Si27 2.36, Si23 2.37, Si12 2.41", "Si15": "H161 1.49, Si27 2.35, Si31 2.36, Si16 2.41", "Si160": "H162 1.49, H163 1.49, Si159 2.33, Si11 2.34", "H161": "Si15 1.49"}, "loewdin_charges_e": {"Si11": 0.01, "Si15": 0.15, "Si160": 0.25, "H161": -0.05, "mean of all atoms": 0.04}, "gap_eV": {"r²SCAN+rVV10": 1.97, "HSE06-D3(BJ)": 2.43}, "dipole_e_Å": 0.23}]}, "structures": {"about": "Positions in Å of the reacting groups and the atoms that hold them, with the vacuum along +z. The slab is periodic in its plane, so two bonded atoms may be printed a cell apart. The minima and saddles are r²SCAN+rVV10's.", "the path's start": "Si11 8.34 7.75 15.20; Si12 10.76 7.69 15.00; Si15 8.49 11.46 14.72; Si16 10.88 11.51 14.93; Si23 7.81 5.85 13.84; Si27 7.80 9.49 13.71; Si31 7.77 13.49 13.79; Si159 5.94 8.98 17.33; Si160 7.87 10.19 17.72; H161 8.11 11.02 16.36; H162 9.15 9.52 18.05; H163 7.73 11.40 18.58; Si164 6.24 6.68 17.63; H165 5.91 5.91 16.40; H166 5.27 6.25 18.68; H167 7.61 6.36 18.10; H168 5.57 9.35 15.93; H169 4.84 9.51 18.19", "the saddle": "Si11 8.37 7.81 15.15; Si12 10.78 7.71 14.99; Si15 8.50 11.44 14.77; Si16 10.88 11.51 14.93; Si23 7.81 5.86 13.86; Si27 7.80 9.52 13.66; Si31 7.77 13.48 13.81; Si159 5.91 8.82 17.34; Si160 7.97 9.80 17.66; H161 8.22 10.75 16.31; H162 9.12 9.00 18.14; H163 7.95 11.04 18.49; Si164 6.17 6.50 17.49; H165 5.82 5.80 16.22; H166 5.25 5.99 18.55; H167 7.57 6.16 17.87; H168 5.53 9.27 15.97; H169 4.84 9.32 18.25", "the path's end": "Si11 8.45 7.70 15.01; Si12 10.85 7.69 14.94; Si15 8.41 11.54 15.00; Si16 10.82 11.53 14.99; Si23 7.80 5.77 13.81; Si27 7.81 9.61 13.78; Si31 7.80 13.45 13.77; Si159 6.11 8.07 18.26; Si160 8.25 7.95 17.34; H161 7.87 11.54 16.39; H162 8.96 6.78 17.95; H163 9.06 9.16 17.64; Si164 5.26 5.94 17.88; H165 5.53 5.60 16.46; H166 3.80 5.79 18.14; H167 6.00 4.97 18.73; H168 5.32 9.13 17.58; H169 6.18 8.38 19.72"}, "run_times": ["relaxations with the learned potential PET-MAD and D3(BJ) (158 atoms): 51 s on 8 vCPUs (AMD EPYC).", "r²SCAN+rVV10 relaxation in our DFT code, with the learned potential PET-MAD choosing the steps, 8 runs (158 to 169 atoms): 43 to 745 s each on 16 vCPUs (AMD EPYC, Intel Xeon).", "r²SCAN+rVV10 single point in our DFT code, with a search for lower electronic states, 14 runs (158 to 169 atoms): 143 to 582 s each on 16 vCPUs (AMD EPYC, Intel Xeon).", "search for the step's paths with the learned potential PET-MAD and D3(BJ) (169 atoms): 4,717 s on 16 vCPUs (AMD EPYC).", "r²SCAN+rVV10 relaxation of a molecule in our DFT code, with the learned potential PET-MAD choosing the steps (11 atoms): 22 s on 8 vCPUs (AMD EPYC).", "r²SCAN+rVV10 single point of a molecule in our DFT code, with a search for lower electronic states (11 atoms): 31 s on 8 vCPUs (AMD EPYC).", "r²SCAN+rVV10 search for saddles and their ends in our DFT code, with the learned potential PET-MAD choosing the steps, 2 runs (169 atoms): 2,564 to 2,889 s each on 16 vCPUs (AMD EPYC, Intel Xeon).", "rev-vdW-DF2 single point of a molecule in our DFT code, with a search for lower electronic states (11 atoms): 13 s on 8 vCPUs (AMD EPYC).", "RPBE single point of a molecule in our DFT code, with a search for lower electronic states (11 atoms): 8 s on 8 vCPUs (AMD EPYC).", "HSE06-D3(BJ) single point of a molecule in our DFT code, with a search for lower electronic states (11 atoms): 28 s on 8 vCPUs (AMD EPYC).", "rev-vdW-DF2 single point in our DFT code, with a search for lower electronic states (158 atoms): 150 s on 16 vCPUs (AMD EPYC).", "RPBE single point in our DFT code, with a search for lower electronic states (158 atoms): 111 s on 16 vCPUs (AMD EPYC).", "HSE06-D3(BJ) single point in our DFT code, with a search for lower electronic states (158 atoms): 21 s on one H200.", "rev-vdW-DF2 single points on 4 structures in our DFT code, with a search for lower electronic states (169 atoms): 617 s on 16 vCPUs (AMD EPYC).", "RPBE single points on 4 structures in our DFT code, with a search for lower electronic states (169 atoms): 502 s on 16 vCPUs (Intel Xeon).", "HSE06-D3(BJ) single points on 4 structures in our DFT code, with a search for lower electronic states (169 atoms): 105 s on one H100.", "r²SCAN+rVV10 force constants by finite differences in our DFT code, 8 runs (158 to 169 atoms): 1,283 to 3,056 s each on 16 vCPUs (AMD EPYC, Intel Xeon).", "r²SCAN+rVV10 force constants by finite differences in our DFT code (11 atoms): 328 s on 8 vCPUs (AMD EPYC).", "search for paths from the adsorbed complex with the learned potential PET-MAD and D3(BJ) (169 atoms): 2,228 s on 8 vCPUs (AMD EPYC).", "r²SCAN+rVV10 search for a saddle in our DFT code, with the learned potential PET-MAD choosing the steps (169 atoms): 836 s on 16 vCPUs (Intel Xeon).", "rev-vdW-DF2 single points on 3 structures in our DFT code, with a search for lower electronic states (169 atoms): 612 s on 16 vCPUs (Intel Xeon).", "RPBE single points on 3 structures in our DFT code, with a search for lower electronic states (169 atoms): 188 s on 16 vCPUs (AMD EPYC).", "HSE06-D3(BJ) single points on 3 structures in our DFT code, with a search for lower electronic states (169 atoms): 73 s on one H100."]}